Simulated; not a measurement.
{"formula": "FeWO4", "space_group": "Pbcn", "property": "altermagnetism and spin splitting", "method": {"name": "r²SCAN+U (U = 2.5 eV on Fe and 3 eV on W)", "program": "dft", "known_error": "Its classing of a given order agreed with a second analysis for all 137 antiferromagnets in our tests, and r²SCAN overstated the largest splitting by 40% in the one metal that we set against photoemission (Yang et al., arXiv:2405.12575)."}, "notes": ["These values belong to the calculated collinear order, which may well not be the real one, and another order would have others.", "In the calculated order, spins are opposed in all of the Fe–Fe pairs at 3.70 Å and in none at 4.71 Å. The real crystal's pattern can be another.", "The remaining notes are on the crystal's structure and ground state.", "In our tests on oxides, the gap in r²SCAN with a U missed measured ones by 0.5 eV on average, and was about as often too wide as too narrow.", "With spin–orbit coupling a gap in r²SCAN+U is usually too narrow, so it needn't be nearer the real one than the gap without.", "r²SCAN+U can choose the wrong magnetic order, or give one to a crystal that really has none."], "caution": "Some of these results are doubtful; see the notes after them.", "structure": {"cell": {"a": 4.708, "b": 5.71, "c": 10.152}, "sites": [["Fe", "4a", 0, 0, 0], ["W", "4c", 0, 0.3715, 0.25], ["O", "8d", 0.1918, 0.2965, 0.0958], ["O", "8d", 0.2429, 0.0701, 0.3215]], "relaxed_in": "r²SCAN+U (U = 2.5 eV on Fe and 3 eV on W)", "starting_structure": "a calculated one from the Alexandria database"}, "values": {"is_altermagnet": true, "largest_spin_moment_within_a_sphere_μB": 3.47, "wave_type": "d", "mean_splitting_in_the_top_1_eV_of_filled_states_eV": 0.004, "mean_splitting_in_the_bottom_1_eV_of_empty_states_eV": 0.023, "largest_splitting_in_those_filled_states_eV": 0.075, "is_clearly_below_other_sorts_of_order": false, "best_other_order_less_best_altermagnet_meV_per_magnetic_atom": 0.1}, "measured": ["Measured on FeWO4 (P2/c): ordered moment 4.75 μB (for Fe, at 30 K, by neutron diffraction, on a powder).", "Measured on FeWO4 (P2/c): ordered moment 4.75 μB (for Fe, 30 K, neutron powder diffraction)."], "ground_state": {"method": "r²SCAN+U", "program": "dft", "energy_above_hull_meV_per_atom": 41, "magnetic_order": "antiferromagnetic"}, "notes_on_the_results": {"notes": ["It is an altermagnet, of d-wave type. No translation or inversion takes one spin's atoms to the other's, but a twofold screw rotation does. So the two spins' bands are split, with a sign that changes across two surfaces through Γ. Of the orders that were searched, the best that isn't an altermagnet lies within 0.5 meV per Fe of it, which is too close to rank. That compares the best order of each sort on the structure and k-points of the search's rougher runs, and so leaves out what each gains by relaxing. An order that alternates from cell to cell is no altermagnet. For each of the 7 distinct ways to double the cell, the one that is most like this order was also run, with no atom moved from this order's own relaxed structure. The lowest of those, which alternates across the (001) planes, lies within 0.5 meV per Fe of it, which is too close to rank. The energy that is given for the best other order counts the lowest of the doubled cells too.", "The splittings leave out spin–orbit coupling, and are between each band and the same band of the other spin at its k-point. A mean splitting is over a mesh of 251 k-points that is skewed to keep off the planes where symmetry allows no splitting. The largest splitting found in the top 1 eV of the filled states is 0.075 eV, between −1.05 and −0.97 eV from the valence top, at a point near k = (0.37, 0.04, 0.24). Bands are paired in order of energy, which understates a splitting where they cross. Here k is in the reciprocal axes of the conventional cell.", "The remaining notes are on the crystal's structure and ground state.", "The crystal lies 41 meV per atom above another structure of this formula, a measured one (COD 9008124) in space group P2/c."]}, "run_times": {"this_property": ["r²SCAN+U single point with band energies (24 atoms, 144 k-points, bands at 125 k-points, spin-polarised): 80 s on 16 vCPUs (Intel Xeon).", "r²SCAN+U single point, 8 runs (spin-polarised): from 29 s (24 atoms, 96 k-points) to 2.2 min (48 atoms, 48 k-points) on 16 vCPUs, summing to 10 min.", "Together these used 3.0 vCPU-hours."]}}